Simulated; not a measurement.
{"formula": "Na3Sn2ClF6", "space_group": "R-3c", "property": "relaxed structure and ground state", "method": {"name": "PBE+D3", "program": "dft", "in_general": "The crystal is relaxed with density functional theory in a plane-wave PAW code, using PBE+D3, with spin. That is PBE, a GGA functional, with the D3(BJ) correction for dispersion forces. DFT starts from a learned potential's guess (PET-MAD or PET-OMat) where that lies near the starting structure, and from the starting structure too where the guess goes far. A few collinear magnetic orders are tried wherever a moment survives, and the relaxation keeps the starting symmetry unless such an order lowers it. All this is at 0 K, for perfectly ordered crystals, without zero-point energy, spin–orbit coupling or a Hubbard U."}, "structure": {"cell": {"a": 5.742, "c": 43.148}, "sites": [["Na", "6b", 0, 0, 0], ["Na", "12c", 0, 0, 0.1845], ["Sn", "12c", 0, 0, 0.107], ["Cl", "6a", 0, 0, 0.25], ["F", "36f", 0.0392, 0.4156, 0.306]], "relaxed_in": "PBE+D3", "starting_structure": "a calculated one from the Materials Cloud three-dimensional crystals database, as copied in the data set Massive Atomic Diversity", "before_relaxation": {"space_group": "R-3c", "cell": {"a": 5.726, "c": 43.025}, "sites": [["Na", "6b", 0, 0, 0], ["Na", "12c", 0, 0, 0.1845], ["Sn", "12c", 0, 0, 0.1072], ["Cl", "6a", 0, 0, 0.25], ["F", "36f", 0.0418, 0.4178, 0.3062]]}}, "values": {"volume_Å3_per_atom": 17.11, "density_g_per_cm3": 3.69, "formation_energy_eV_per_atom": -2.422, "band_gap_eV": 3.21, "least_direct_gap_eV": 3.43, "magnetic_order": "none"}, "notes_on_the_results": {"notes": ["Relaxed Na₃Sn₂ClF₆: space group R-3c, 24 atoms in the primitive cell, 17.11 Å³ per atom, 3.69 g/cm³", "Neighbours: Na1 has 6 F at 2.27 Å [NaF₆ octahedron, angles 84 to 96°]. Na2 has 6 F (3 at 2.32 and 3 at 2.51 Å) and 1 Cl at 2.83 Å. Sn has 3 F at 2.11 Å [SnF₃ trigonal pyramid]. Cl has 2 Na at 2.83 Å (180° apart). F has 1 Sn at 2.11 Å and 3 Na (1 at 2.27, 1 at 2.32 and 1 at 2.51 Å). The shortest Na–Sn distance is 3.34 Å, Na–Na 3.40 Å and Sn–Sn 3.89 Å.", "Formation energy: −2.422 eV per atom, from bcc Na (space group Im-3m), white Sn (space group I4_1/amd; PBE+D3 puts this form 49 meV per atom lower than grey Sn), Cl₂ molecules and F₂ molecules.", "Magnetism: no moments survive from a start with parallel spins.", "Band gap (PBE+D3): 3.21 eV, indirect, from the zone-boundary point k = (0, 0.5, 1) to a point near k = (0.33, 0.33, 0). The least direct gap is 3.43 eV, at a point near k = (0.27, 0.37, 0.93). Here k is in the reciprocal axes of the conventional cell."]}, "run_times": {"this_calculation": ["The learned potential PET-MAD, first guess at the structure, which DFT may not use (24 atoms): 10 s on 4 vCPUs (Intel Xeon).", "PBE+D3 single point, 2 runs (24 atoms): 10 s (100 k-points) and 12 s (32 k-points, spin-polarised) on 4 vCPUs (AMD EPYC).", "PBE+D3 relaxation (24 atoms, 32 k-points, 7 steps): 16 s on 4 vCPUs (AMD EPYC).", "PBE+D3 single point with band energies, 4 runs (24 atoms, 32 k-points): from 6 s to 13 s (both of those: bands at 42 k-points) on 16 vCPUs (AMD EPYC), summing to 37 s.", "s-dftd3, D3 dispersion energies at several volumes (24 atoms): 1 s on 4 vCPUs (Intel Xeon).", "Together these used 13 vCPU-minutes."]}}